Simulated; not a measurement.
{"material": "amorphous Hf₂Y₂O₇ on GaN", "family": "amorphous insulators on GaN and silicon carbide", "design": {"channel": "GaN", "host": "Y", "guest": "Hf", "share": 0.5, "nitrogen": 0}, "what": "one periodic stack of partly crystallised Hf₂Y₂O₇ and GaN(0001), with two interfaces", "formula": "Ga120Hf18Y18H18N120O72", "method": "Quenched from the melt with the learned potential PET-MAD, and partly relaxed in r²SCAN with the channel's inner planes held. The barriers use this stack's line-up, HSE06 edges for the channel, and dielectric-dependent PBE0 edges for the vibrating glass. The channel is two mirrored halves, whose backs are capped with hydrogen and face each other across a gap.", "check_against_measurements": {"summary": "Barriers for holes were compared with 18 photoemission values from three groups, mostly of simple oxides on GaN. A change of insulator within one group's values was 0.63 eV off, against 1.03 eV for predicting no change, but among the metal oxides alone it was hardly better than predicting no change. Barriers for electrons failed the same check (1.6 eV off, no better than no change), and oxynitrides, the interface's own dipole and the other properties are unchecked.", "properties": {"barrier for holes": {"bar": "missed, with an error in a change of 0.63 eV, where 0.5 was allowed and predicting no change gives 1.03", "least_change_taken_as_resolved": "0.65 eV"}}, "failed": {"barrier for electrons": "an error in a change of 1.63 eV, against a bar of 0.50 and 1.60 for predicting no change"}}, "known_limit": "Against 12 measured cases on GaN and SiC, ten of this method's conduction edges were within about 0.8 eV, as often high as low. MgO's was about 3 eV too low, and that of an oxide of Al and Ti 1.5 eV too high. So a change in the barrier for electrons between insulators was no better than predicting none.", "caveats": ["By our own rule, a cell is partly crystallised if its cations' strongest Bragg peak is over half a perfect crystal's. Glassy ones have 0.15 to 0.4 of it, and some lie between.", "The hybrid's gaps of these glasses can miss those of real films by about 2 eV either way. Silica's is 9.9 eV against a measured 8.9 (Afanas'ev and Stesmans, 2000), and MgO's barriers on GaN are 2.3 eV for holes and 0.1 for electrons, against a measured 1.2 and 2.8 (Supardan and colleagues, 2019)."], "against_photoemission": "This very pair wasn't compared. In the check's HfO₂ on GaN, the barrier for holes is 0.31 eV above the median of 2 series of measurements (whose values span 1.3 eV). This design may miss by another amount.", "quench_ps": 13.8, "partly_crystallised": true, "strongest_bragg_peak_of_the_cations": 0.658, "barriers_ev": {"electrons": 1.812, "holes": 1.218}, "r2scan_gap_at_one_k_point_ev": 2.304, "largest_force_left_ev_angstrom": 0.121, "structure_from_learned_potential": {"lattice_angstrom": [[9.567, 5.524, 0.0], [-9.567, 5.524, 0.0], [0.0, 0.0, 44.725]], "sites_fractional": [["Ga", 0.0019, 0.4986, 0.6275], ["Ga", 0.1718, 0.8345, 0.6278], ["Ga", 0.9981, 0.9967, 0.6293], ["Ga", 0.1612, 0.3232, 0.6276], ["Ga", 0.3312, 0.6625, 0.6295], ["Ga", 0.3356, 0.1692, 0.6277], ["Ga", 0.4971, 0.4966, 0.628], ["Ga", 0.6691, 0.8291, 0.6278], ["Ga", 0.5026, 0.0015, 0.6182], ["Ga", 0.6641, 0.334, 0.6271], ["Ga", 0.8374, 0.6644, 0.6262], ["Ga", 0.8329, 0.1631, 0.6264], ["N", 0.1691, 0.6664, 0.6132], ["N", 0.3354, 0.0021, 0.6122], ["N", 0.1656, 0.1598, 0.6129], ["N", 0.3306, 0.4966, 0.6139], ["N", 0.5007, 0.8312, 0.6139], ["N", 0.4993, 0.334, 0.6124], ["N", 0.6665, 0.6617, 0.6132], ["N", 0.8325, 0.9958, 0.6127], ["N", 0.668, 0.1693, 0.6117], ["N", 0.8336, 0.4966, 0.6126], ["N", 0.0034, 0.8328, 0.6135], ["N", 0.9992, 0.3308, 0.6128], ["Ga", 0.167, 0.6665, 0.5697], ["Ga", 0.3313, 0.0004, 0.5683], ["Ga", 0.1659, 0.1654, 0.5696], ["Ga", 0.3327, 0.4991, 0.57], ["Ga", 0.4999, 0.8305, 0.5688], ["Ga", 0.4996, 0.3335, 0.5692], ["Ga", 0.6663, 0.6652, 0.5695], ["Ga", 0.8337, 0.9992, 0.5695], ["Ga", 0.6692, 0.1695, 0.5679], ["Ga", 0.8338, 0.4997, 0.5693], ["Ga", 0.0004, 0.8338, 0.5697], ["Ga", 0.0007, 0.3336, 0.5694], ["N", 0.0, 0.5, 0.555], ["N", 0.1667, 0.8333, 0.555], ["N", 0.0, 0.0, 0.555], ["N", 0.1667, 0.3333, 0.555], ["N", 0.3333, 0.6667, 0.555], ["N", 0.3333, 0.1667, 0.555], ["N", 0.5, 0.5, 0.555], ["N", 0.6667, 0.8333, 0.555], ["N", 0.5, 0.0, 0.555], ["N", 0.6667, 0.3333, 0.555], ["N", 0.8333, 0.6667, 0.555], ["N", 0.8333, 0.1667, 0.555], ["Ga", 0.0, 0.5, 0.5112], ["Ga", 0.1667, 0.8333, 0.5112], ["Ga", 0.0, 0.0, 0.5112], ["Ga", 0.1667, 0.3333, 0.5112], ["Ga", 0.3333, 0.6667, 0.5112], ["Ga", 0.3333, 0.1667, 0.5112], ["Ga", 0.5, 0.5, 0.5112], ["Ga", 0.6667, 0.8333, 0.5112], ["Ga", 0.5, 0.0, 0.5112], ["Ga", 0.6667, 0.3333, 0.5112], ["Ga", 0.8333, 0.6667, 0.5112], ["Ga", 0.8333, 0.1667, 0.5112], ["N", 0.1667, 0.6667, 0.4969], ["N", 0.3333, 1.0, 0.4969], ["N", 0.1667, 0.1667, 0.4969], ["N", 0.3333, 0.5, 0.4969], ["N", 0.5, 0.8333, 0.4969], ["N", 0.5, 0.3333, 0.4969], ["N", 0.6667, 0.6667, 0.4969], ["N", 0.8333, 1.0, 0.4969], ["N", 0.6667, 0.1667, 0.4969], ["N", 0.8333, 0.5, 0.4969], ["N", 0.0, 0.8333, 0.4969], ["N", 1.0, 0.3333, 0.4969], ["Ga", 0.1667, 0.6667, 0.4531], ["Ga", 0.3333, 1.0, 0.4531], ["Ga", 0.1667, 0.1667, 0.4531], ["Ga", 0.3333, 0.5, 0.4531], ["Ga", 0.5, 0.8333, 0.4531], ["Ga", 0.5, 0.3333, 0.4531], ["Ga", 0.6667, 0.6667, 0.4531], ["Ga", 0.8333, 1.0, 0.4531], ["Ga", 0.6667, 0.1667, 0.4531], ["Ga", 0.8333, 0.5, 0.4531], ["Ga", 0.0, 0.8333, 0.4531], ["Ga", 1.0, 0.3333, 0.4531], ["N", 0.0, 0.5, 0.4388], ["N", 0.1667, 0.8333, 0.4388], ["N", 0.0, 0.0, 0.4388], ["N", 0.1667, 0.3333, 0.4388], ["N", 0.3333, 0.6667, 0.4388], ["N", 0.3333, 0.1667, 0.4388], ["N", 0.5, 0.5, 0.4388], ["N", 0.6667, 0.8333, 0.4388], ["N", 0.5, 0.0, 0.4388], ["N", 0.6667, 0.3333, 0.4388], ["N", 0.8333, 0.6667, 0.4388], ["N", 0.8333, 0.1667, 0.4388], ["Ga", 0.0, 0.5, 0.3951], ["Ga", 0.1667, 0.8333, 0.3951], ["Ga", 0.0, 0.0, 0.3951], ["Ga", 0.1667, 0.3333, 0.3951], ["Ga", 0.3333, 0.6667, 0.3951], ["Ga", 0.3333, 0.1667, 0.3951], ["Ga", 0.5, 0.5, 0.3951], ["Ga", 0.6667, 0.8333, 0.3951], ["Ga", 0.5, 0.0, 0.3951], ["Ga", 0.6667, 0.3333, 0.3951], ["Ga", 0.8333, 0.6667, 0.3951], ["Ga", 0.8333, 0.1667, 0.3951], ["N", 0.1667, 0.6667, 0.3807], ["N", 0.3333, 1.0, 0.3807], ["N", 0.1667, 0.1667, 0.3807], ["N", 0.3333, 0.5, 0.3807], ["N", 0.5, 0.8333, 0.3807], ["N", 0.5, 0.3333, 0.3807], ["N", 0.6667, 0.6667, 0.3807], ["N", 0.8333, 1.0, 0.3807], ["N", 0.6667, 0.1667, 0.3807], ["N", 0.8333, 0.5, 0.3807], ["N", 0.0, 0.8333, 0.3807], ["N", 1.0, 0.3333, 0.3807], ["H", 0.3333, 1.0, 0.3579], ["H", 0.1667, 0.1667, 0.3579], ["H", 0.3333, 0.5, 0.3579], ["H", 0.5, 0.8333, 0.3579], ["H", 0.6667, 0.6667, 0.3579], ["H", 0.6667, 0.1667, 0.3579], ["H", 0.8333, 0.5, 0.3579], ["H", 0.0, 0.8333, 0.3579], ["H", 1.0, 0.3333, 0.3579], ["Ga", 0.9964, 0.5012, 0.0024], ["Ga", 0.1749, 0.8434, 0.9992], ["Ga", 0.9956, 0.0018, 0.9986], ["Ga", 0.161, 0.3332, 0.9988], ["Ga", 0.336, 0.6775, 0.9988], ["Ga", 0.3285, 0.1702, 0.999], ["Ga", 0.502, 0.5014, 0.9977], ["Ga", 0.6658, 0.8314, 0.0014], ["Ga", 0.5063, 0.0085, 0.0032], ["Ga", 0.6673, 0.3371, 0.9987], ["Ga", 0.8412, 0.6699, 0.0013], ["Ga", 0.8293, 0.1676, 0.0009], ["N", 0.1672, 0.6712, 0.0138], ["N", 0.3365, 0.0085, 0.0145], ["N", 0.162, 0.169, 0.0138], ["N", 0.332, 0.5035, 0.0112], ["N", 0.5015, 0.8358, 0.0153], ["N", 0.4965, 0.3348, 0.0135], ["N", 0.6682, 0.665, 0.014], ["N", 0.8309, 0.0011, 0.0145], ["N", 0.6707, 0.1753, 0.0158], ["N", 0.8315, 0.501, 0.0158], ["N", 0.0066, 0.8419, 0.0139], ["N", 0.9987, 0.3338, 0.0145], ["Ga", 0.1672, 0.6677, 0.0578], ["Ga", 0.3332, 0.0014, 0.0581], ["Ga", 0.166, 0.1668, 0.0576], ["Ga", 0.3336, 0.5004, 0.0567], ["Ga", 0.5001, 0.8331, 0.0585], ["Ga", 0.4997, 0.3335, 0.0572], ["Ga", 0.6667, 0.6656, 0.0578], ["Ga", 0.8335, 0.0003, 0.0581], ["Ga", 0.6679, 0.1688, 0.0586], ["Ga", 0.8323, 0.4994, 0.0586], ["Ga", 0.0014, 0.835, 0.0577], ["Ga", 0.0002, 0.3329, 0.0582], ["N", 0.0, 0.5, 0.0724], ["N", 0.1667, 0.8333, 0.0724], ["N", 0.0, 0.0, 0.0724], ["N", 0.1667, 0.3333, 0.0724], ["N", 0.3333, 0.6667, 0.0724], ["N", 0.3333, 0.1667, 0.0724], ["N", 0.5, 0.5, 0.0724], ["N", 0.6667, 0.8333, 0.0724], ["N", 0.5, 0.0, 0.0724], ["N", 0.6667, 0.3333, 0.0724], ["N", 0.8333, 0.6667, 0.0724], ["N", 0.8333, 0.1667, 0.0724], ["Ga", 0.0, 0.5, 0.1161], ["Ga", 0.1667, 0.8333, 0.1161], ["Ga", 0.0, 0.0, 0.1161], ["Ga", 0.1667, 0.3333, 0.1161], ["Ga", 0.3333, 0.6667, 0.1161], ["Ga", 0.3333, 0.1667, 0.1161], ["Ga", 0.5, 0.5, 0.1161], ["Ga", 0.6667, 0.8333, 0.1161], ["Ga", 0.5, 0.0, 0.1161], ["Ga", 0.6667, 0.3333, 0.1161], ["Ga", 0.8333, 0.6667, 0.1161], ["Ga", 0.8333, 0.1667, 0.1161], ["N", 0.1667, 0.6667, 0.1305], ["N", 0.3333, 1.0, 0.1305], ["N", 0.1667, 0.1667, 0.1305], ["N", 0.3333, 0.5, 0.1305], ["N", 0.5, 0.8333, 0.1305], ["N", 0.5, 0.3333, 0.1305], ["N", 0.6667, 0.6667, 0.1305], ["N", 0.8333, 1.0, 0.1305], ["N", 0.6667, 0.1667, 0.1305], ["N", 0.8333, 0.5, 0.1305], ["N", 0.0, 0.8333, 0.1305], ["N", 1.0, 0.3333, 0.1305], ["Ga", 0.1667, 0.6667, 0.1742], ["Ga", 0.3333, 1.0, 0.1742], ["Ga", 0.1667, 0.1667, 0.1742], ["Ga", 0.3333, 0.5, 0.1742], ["Ga", 0.5, 0.8333, 0.1742], ["Ga", 0.5, 0.3333, 0.1742], ["Ga", 0.6667, 0.6667, 0.1742], ["Ga", 0.8333, 1.0, 0.1742], ["Ga", 0.6667, 0.1667, 0.1742], ["Ga", 0.8333, 0.5, 0.1742], ["Ga", 0.0, 0.8333, 0.1742], ["Ga", 1.0, 0.3333, 0.1742], ["N", 0.0, 0.5, 0.1885], ["N", 0.1667, 0.8333, 0.1885], ["N", 0.0, 0.0, 0.1885], ["N", 0.1667, 0.3333, 0.1885], ["N", 0.3333, 0.6667, 0.1885], ["N", 0.3333, 0.1667, 0.1885], ["N", 0.5, 0.5, 0.1885], ["N", 0.6667, 0.8333, 0.1885], ["N", 0.5, 0.0, 0.1885], ["N", 0.6667, 0.3333, 0.1885], ["N", 0.8333, 0.6667, 0.1885], ["N", 0.8333, 0.1667, 0.1885], ["Ga", 0.0, 0.5, 0.2323], ["Ga", 0.1667, 0.8333, 0.2323], ["Ga", 0.0, 0.0, 0.2323], ["Ga", 0.1667, 0.3333, 0.2323], ["Ga", 0.3333, 0.6667, 0.2323], ["Ga", 0.3333, 0.1667, 0.2323], ["Ga", 0.5, 0.5, 0.2323], ["Ga", 0.6667, 0.8333, 0.2323], ["Ga", 0.5, 0.0, 0.2323], ["Ga", 0.6667, 0.3333, 0.2323], ["Ga", 0.8333, 0.6667, 0.2323], ["Ga", 0.8333, 0.1667, 0.2323], ["N", 0.1667, 0.6667, 0.2466], ["N", 0.3333, 1.0, 0.2466], ["N", 0.1667, 0.1667, 0.2466], ["N", 0.3333, 0.5, 0.2466], ["N", 0.5, 0.8333, 0.2466], ["N", 0.5, 0.3333, 0.2466], ["N", 0.6667, 0.6667, 0.2466], ["N", 0.8333, 1.0, 0.2466], ["N", 0.6667, 0.1667, 0.2466], ["N", 0.8333, 0.5, 0.2466], ["N", 0.0, 0.8333, 0.2466], ["N", 1.0, 0.3333, 0.2466], ["H", 0.3333, 1.0, 0.2694], ["H", 0.1667, 0.1667, 0.2694], ["H", 0.3333, 0.5, 0.2694], ["H", 0.5, 0.8333, 0.2694], ["H", 0.6667, 0.6667, 0.2694], ["H", 0.6667, 0.1667, 0.2694], ["H", 0.8333, 0.5, 0.2694], ["H", 0.0, 0.8333, 0.2694], ["H", 1.0, 0.3333, 0.2694], ["O", 0.6573, 0.3422, 0.9587], ["O", 0.5773, 0.913, 0.9106], ["O", 0.9139, 0.695, 0.8997], ["Hf", 0.0195, 0.7134, 0.8152], ["Y", 0.6331, 0.0841, 0.7541], ["Y", 0.0348, 0.6876, 0.6958], ["O", 0.6358, 0.4863, 0.7192], ["O", 0.0259, 0.5763, 0.8468], ["Hf", 0.4049, 0.8982, 0.9344], ["Hf", 0.9208, 0.8521, 0.871], ["Y", 0.8025, 0.9942, 0.6984], ["O", 0.8072, 0.0899, 0.7822], ["O", 0.1386, 0.3295, 0.955], ["O", 0.3798, 0.6104, 0.8894], ["O", 0.4966, 0.494, 0.6704], ["O", 0.4195, 0.9199, 0.7723], ["O", 0.1035, 0.8812, 0.8463], ["O", 0.343, 0.6646, 0.6706], ["O", 0.1212, 0.5199, 0.913], ["Y", 0.3288, 0.372, 0.77], ["Hf", 0.3493, 0.4273, 0.862], ["O", 0.2226, 0.7195, 0.7252], ["O", 0.2044, 0.8493, 0.6682], ["Hf", 0.5039, 0.259, 0.813], ["Hf", 0.3771, 0.7538, 0.7987], ["Hf", 0.6836, 0.6448, 0.6901], ["O", 0.8042, 0.1477, 0.6662], ["O", 0.503, 0.5067, 0.9555], ["O", 0.843, 0.1858, 0.7263], ["O", 0.683, 0.8226, 0.9602], ["O", 0.3526, 0.7057, 0.9569], ["O", 0.7366, 0.0677, 0.8505], ["Y", 0.9369, 0.2242, 0.8647], ["Y", 0.2887, 0.4593, 0.6939], ["Hf", 0.5029, 0.2874, 0.7012], ["O", 0.3365, 0.3064, 0.8275], ["O", 0.0829, 0.8709, 0.7284], ["O", 0.1235, 0.2132, 0.7853], ["Y", 0.1667, 0.0797, 0.6992], ["Hf", 0.7639, 0.9829, 0.9332], ["O", 0.5333, 0.0177, 0.9633], ["O", 0.9826, 0.0189, 0.9573], ["O", 0.2152, 0.8557, 0.9581], ["O", 0.987, 0.0522, 0.7353], ["O", 0.3596, 0.051, 0.7205], ["Y", 0.3864, 0.8575, 0.6963], ["O", 0.975, 0.0498, 0.8431], ["O", 0.1246, 0.0149, 0.8964], ["O", 0.859, 0.3388, 0.8949], ["Y", 0.7383, 0.4355, 0.7593], ["O", 0.9804, 0.4878, 0.9613], ["O", 0.738, 0.8122, 0.8502], ["O", 0.5465, 0.4339, 0.7837], ["O", 0.6292, 0.4772, 0.9011], ["Y", 0.7972, 0.4888, 0.873], ["O", 0.8039, 0.8335, 0.7903], ["Hf", 0.7818, 0.9717, 0.8179], ["O", 0.671, 0.8042, 0.6684], ["O", 0.8666, 0.6302, 0.7843], ["O", 0.3042, 0.3251, 0.904], ["Y", 0.7205, 0.6586, 0.9321], ["Y", 0.3246, 0.5184, 0.9341], ["O", 0.8795, 0.6801, 0.9612], ["O", 0.3323, 0.7522, 0.8426], ["Hf", 0.1364, 0.1501, 0.9304], ["O", 0.2961, 0.1785, 0.9577], ["O", 0.9874, 0.9912, 0.6701], ["O", 0.7775, 0.7828, 0.7231], ["Y", 0.496, 0.2963, 0.9295], ["Y", 0.1678, 0.087, 0.8177], ["O", 0.3389, 0.3069, 0.7213], ["O", 0.6405, 0.4115, 0.8384], ["O", 0.6497, 0.3231, 0.668], ["O", 0.5735, 0.8453, 0.8115], ["Hf", 0.1182, 0.5511, 0.755], ["O", 0.2393, 0.7934, 0.8966], ["O", 0.169, 0.7097, 0.7874], ["O", 0.9402, 0.5137, 0.7293], ["O", 0.8563, 0.6774, 0.8432], ["O", 0.8265, 0.1656, 0.9586], ["O", 0.6395, 0.2545, 0.7253], ["O", 0.8433, 0.6583, 0.6683], ["Hf", 0.9563, 0.338, 0.9331], ["O", 0.3511, 0.1744, 0.6685], ["O", 0.5882, 0.9398, 0.7161], ["O", 0.4853, 0.5913, 0.8393], ["Hf", 0.1895, 0.604, 0.8714], ["O", 0.3329, 0.1344, 0.7802], ["Y", 0.5453, 0.803, 0.8645], ["Hf", 0.9814, 0.2273, 0.7598], ["Hf", 0.2624, 0.95, 0.7586], ["O", 0.4136, 0.069, 0.9101], ["O", 0.8074, 0.8654, 0.9063], ["Hf", 0.2713, 0.9783, 0.8778], ["O", 0.1546, 0.2974, 0.668], ["O", 0.9983, 0.5028, 0.6683], ["O", 0.3204, 0.5806, 0.7756], ["O", 0.9661, 0.1679, 0.9098], ["O", 0.3742, 0.0948, 0.8426], ["O", 0.151, 0.4014, 0.7351], ["O", 0.086, 0.901, 0.7866], ["Hf", 0.9245, 0.8661, 0.7548], ["Y", 0.6727, 0.623, 0.8155], ["O", 0.1632, 0.4126, 0.8562], ["Y", 0.0501, 0.6823, 0.9344], ["Y", 0.8286, 0.3248, 0.6935], ["O", 0.6387, 0.2417, 0.7873], ["O", 0.9748, 0.3903, 0.7783]]}, "structure_after_r2scan": {"lattice_angstrom": [[9.567, 5.524, 0.0], [-9.567, 5.524, 0.0], [0.0, 0.0, 44.725]], "sites_fractional": [["Ga", 0.0015, 0.4967, 0.6278], ["Ga", 0.1723, 0.8325, 0.628], ["Ga", 0.9981, 0.995, 0.6296], ["Ga", 0.1612, 0.3218, 0.6281], ["Ga", 0.3313, 0.6605, 0.6292], ["Ga", 0.335, 0.1672, 0.6279], ["Ga", 0.4968, 0.4951, 0.6281], ["Ga", 0.6689, 0.8274, 0.6283], ["Ga", 0.5029, 0.0004, 0.6186], ["Ga", 0.6637, 0.3319, 0.6274], ["Ga", 0.8373, 0.6625, 0.6263], ["Ga", 0.8325, 0.1607, 0.6269], ["N", 0.1688, 0.6644, 0.6132], ["N", 0.3352, 0.0005, 0.6124], ["N", 0.1652, 0.1587, 0.6131], ["N", 0.3303, 0.4945, 0.6139], ["N", 0.5009, 0.8299, 0.614], ["N", 0.4991, 0.3323, 0.6127], ["N", 0.6667, 0.6605, 0.6133], ["N", 0.8324, 0.9939, 0.613], ["N", 0.6685, 0.1679, 0.6119], ["N", 0.8332, 0.4948, 0.6128], ["N", 0.0036, 0.8312, 0.6138], ["N", 0.999, 0.3287, 0.6131], ["Ga", 0.1668, 0.6662, 0.5698], ["Ga", 0.3313, 0.0003, 0.5685], ["Ga", 0.1659, 0.1655, 0.5698], ["Ga", 0.3326, 0.4987, 0.5701], ["Ga", 0.5, 0.8304, 0.569], ["Ga", 0.4998, 0.3335, 0.5694], ["Ga", 0.6666, 0.6652, 0.5697], ["Ga", 0.8338, 0.9991, 0.5697], ["Ga", 0.6692, 0.1693, 0.5682], ["Ga", 0.8337, 0.4995, 0.5694], ["Ga", 0.0005, 0.8338, 0.57], ["Ga", 0.0006, 0.3333, 0.5697], ["N", 0.0, 0.5, 0.555], ["N", 0.1667, 0.8333, 0.555], ["N", 0.0, 0.0, 0.555], ["N", 0.1667, 0.3333, 0.555], ["N", 0.3333, 0.6667, 0.555], ["N", 0.3333, 0.1667, 0.555], ["N", 0.5, 0.5, 0.555], ["N", 0.6667, 0.8333, 0.555], ["N", 0.5, 0.0, 0.555], ["N", 0.6667, 0.3333, 0.555], ["N", 0.8333, 0.6667, 0.555], ["N", 0.8333, 0.1667, 0.555], ["Ga", 0.0, 0.5, 0.5112], ["Ga", 0.1667, 0.8333, 0.5112], ["Ga", 0.0, 0.0, 0.5112], ["Ga", 0.1667, 0.3333, 0.5112], ["Ga", 0.3333, 0.6667, 0.5112], ["Ga", 0.3333, 0.1667, 0.5112], ["Ga", 0.5, 0.5, 0.5112], ["Ga", 0.6667, 0.8333, 0.5112], ["Ga", 0.5, 0.0, 0.5112], ["Ga", 0.6667, 0.3333, 0.5112], ["Ga", 0.8333, 0.6667, 0.5112], ["Ga", 0.8333, 0.1667, 0.5112], ["N", 0.1667, 0.6667, 0.4969], ["N", 0.3333, 1.0, 0.4969], ["N", 0.1667, 0.1667, 0.4969], ["N", 0.3333, 0.5, 0.4969], ["N", 0.5, 0.8333, 0.4969], ["N", 0.5, 0.3333, 0.4969], ["N", 0.6667, 0.6667, 0.4969], ["N", 0.8333, 1.0, 0.4969], ["N", 0.6667, 0.1667, 0.4969], ["N", 0.8333, 0.5, 0.4969], ["N", 0.0, 0.8333, 0.4969], ["N", 1.0, 0.3333, 0.4969], ["Ga", 0.1667, 0.6667, 0.4531], ["Ga", 0.3333, 1.0, 0.4531], ["Ga", 0.1667, 0.1667, 0.4531], ["Ga", 0.3333, 0.5, 0.4531], ["Ga", 0.5, 0.8333, 0.4531], ["Ga", 0.5, 0.3333, 0.4531], ["Ga", 0.6667, 0.6667, 0.4531], ["Ga", 0.8333, 1.0, 0.4531], ["Ga", 0.6667, 0.1667, 0.4531], ["Ga", 0.8333, 0.5, 0.4531], ["Ga", 0.0, 0.8333, 0.4531], ["Ga", 1.0, 0.3333, 0.4531], ["N", 0.0, 0.5, 0.4388], ["N", 0.1667, 0.8333, 0.4388], ["N", 0.0, 0.0, 0.4388], ["N", 0.1667, 0.3333, 0.4388], ["N", 0.3333, 0.6667, 0.4388], ["N", 0.3333, 0.1667, 0.4388], ["N", 0.5, 0.5, 0.4388], ["N", 0.6667, 0.8333, 0.4388], ["N", 0.5, 0.0, 0.4388], ["N", 0.6667, 0.3333, 0.4388], ["N", 0.8333, 0.6667, 0.4388], ["N", 0.8333, 0.1667, 0.4388], ["Ga", 0.0, 0.5, 0.3951], ["Ga", 0.1667, 0.8333, 0.3951], ["Ga", 0.0, 0.0, 0.3951], ["Ga", 0.1667, 0.3333, 0.3951], ["Ga", 0.3333, 0.6667, 0.3951], ["Ga", 0.3333, 0.1667, 0.3951], ["Ga", 0.5, 0.5, 0.3951], ["Ga", 0.6667, 0.8333, 0.3951], ["Ga", 0.5, 0.0, 0.3951], ["Ga", 0.6667, 0.3333, 0.3951], ["Ga", 0.8333, 0.6667, 0.3951], ["Ga", 0.8333, 0.1667, 0.3951], ["N", 0.1667, 0.6667, 0.3807], ["N", 0.3333, 1.0, 0.3807], ["N", 0.1667, 0.1667, 0.3807], ["N", 0.3333, 0.5, 0.3807], ["N", 0.5, 0.8333, 0.3807], ["N", 0.5, 0.3333, 0.3807], ["N", 0.6667, 0.6667, 0.3807], ["N", 0.8333, 1.0, 0.3807], ["N", 0.6667, 0.1667, 0.3807], ["N", 0.8333, 0.5, 0.3807], ["N", 0.0, 0.8333, 0.3807], ["N", 1.0, 0.3333, 0.3807], ["H", 0.3333, 1.0, 0.3579], ["H", 0.1667, 0.1667, 0.3579], ["H", 0.3333, 0.5, 0.3579], ["H", 0.5, 0.8333, 0.3579], ["H", 0.6667, 0.6667, 0.3579], ["H", 0.6667, 0.1667, 0.3579], ["H", 0.8333, 0.5, 0.3579], ["H", 0.0, 0.8333, 0.3579], ["H", 1.0, 0.3333, 0.3579], ["Ga", 0.996, 0.5013, 0.0025], ["Ga", 0.1741, 0.8431, 0.9993], ["Ga", 0.9958, 0.0026, 0.9987], ["Ga", 0.1609, 0.3337, 0.9988], ["Ga", 0.3356, 0.6778, 0.9989], ["Ga", 0.3282, 0.1706, 0.999], ["Ga", 0.5017, 0.502, 0.9978], ["Ga", 0.666, 0.8325, 0.0014], ["Ga", 0.5056, 0.0087, 0.0032], ["Ga", 0.667, 0.3374, 0.9987], ["Ga", 0.8408, 0.6701, 0.0012], ["Ga", 0.8291, 0.1677, 0.0009], ["N", 0.1668, 0.6713, 0.0139], ["N", 0.3359, 0.0087, 0.0145], ["N", 0.1622, 0.1697, 0.0138], ["N", 0.3318, 0.5041, 0.0114], ["N", 0.5015, 0.8364, 0.0152], ["N", 0.4963, 0.3352, 0.0135], ["N", 0.6684, 0.666, 0.014], ["N", 0.8312, 0.0018, 0.0146], ["N", 0.6705, 0.1754, 0.0158], ["N", 0.8313, 0.5014, 0.0158], ["N", 0.0062, 0.8421, 0.0139], ["N", 0.9984, 0.3339, 0.0145], ["Ga", 0.1671, 0.6677, 0.0578], ["Ga", 0.3331, 0.0015, 0.058], ["Ga", 0.166, 0.1669, 0.0575], ["Ga", 0.3333, 0.5004, 0.0567], ["Ga", 0.5001, 0.8332, 0.0584], ["Ga", 0.4996, 0.3335, 0.0572], ["Ga", 0.6666, 0.6657, 0.0577], ["Ga", 0.8335, 0.0004, 0.058], ["Ga", 0.6679, 0.1689, 0.0586], ["Ga", 0.8322, 0.4996, 0.0585], ["Ga", 0.0013, 0.8351, 0.0576], ["Ga", 0.0, 0.333, 0.0581], ["N", 0.0, 0.5, 0.0724], ["N", 0.1667, 0.8333, 0.0724], ["N", 0.0, 0.0, 0.0724], ["N", 0.1667, 0.3333, 0.0724], ["N", 0.3333, 0.6667, 0.0724], ["N", 0.3333, 0.1667, 0.0724], ["N", 0.5, 0.5, 0.0724], ["N", 0.6667, 0.8333, 0.0724], ["N", 0.5, 0.0, 0.0724], ["N", 0.6667, 0.3333, 0.0724], ["N", 0.8333, 0.6667, 0.0724], ["N", 0.8333, 0.1667, 0.0724], ["Ga", 0.0, 0.5, 0.1161], ["Ga", 0.1667, 0.8333, 0.1161], ["Ga", 0.0, 0.0, 0.1161], ["Ga", 0.1667, 0.3333, 0.1161], ["Ga", 0.3333, 0.6667, 0.1161], ["Ga", 0.3333, 0.1667, 0.1161], ["Ga", 0.5, 0.5, 0.1161], ["Ga", 0.6667, 0.8333, 0.1161], ["Ga", 0.5, 0.0, 0.1161], ["Ga", 0.6667, 0.3333, 0.1161], ["Ga", 0.8333, 0.6667, 0.1161], ["Ga", 0.8333, 0.1667, 0.1161], ["N", 0.1667, 0.6667, 0.1305], ["N", 0.3333, 1.0, 0.1305], ["N", 0.1667, 0.1667, 0.1305], ["N", 0.3333, 0.5, 0.1305], ["N", 0.5, 0.8333, 0.1305], ["N", 0.5, 0.3333, 0.1305], ["N", 0.6667, 0.6667, 0.1305], ["N", 0.8333, 1.0, 0.1305], ["N", 0.6667, 0.1667, 0.1305], ["N", 0.8333, 0.5, 0.1305], ["N", 0.0, 0.8333, 0.1305], ["N", 1.0, 0.3333, 0.1305], ["Ga", 0.1667, 0.6667, 0.1742], ["Ga", 0.3333, 1.0, 0.1742], ["Ga", 0.1667, 0.1667, 0.1742], ["Ga", 0.3333, 0.5, 0.1742], ["Ga", 0.5, 0.8333, 0.1742], ["Ga", 0.5, 0.3333, 0.1742], ["Ga", 0.6667, 0.6667, 0.1742], ["Ga", 0.8333, 1.0, 0.1742], ["Ga", 0.6667, 0.1667, 0.1742], ["Ga", 0.8333, 0.5, 0.1742], ["Ga", 0.0, 0.8333, 0.1742], ["Ga", 1.0, 0.3333, 0.1742], ["N", 0.0, 0.5, 0.1885], ["N", 0.1667, 0.8333, 0.1885], ["N", 0.0, 0.0, 0.1885], ["N", 0.1667, 0.3333, 0.1885], ["N", 0.3333, 0.6667, 0.1885], ["N", 0.3333, 0.1667, 0.1885], ["N", 0.5, 0.5, 0.1885], ["N", 0.6667, 0.8333, 0.1885], ["N", 0.5, 0.0, 0.1885], ["N", 0.6667, 0.3333, 0.1885], ["N", 0.8333, 0.6667, 0.1885], ["N", 0.8333, 0.1667, 0.1885], ["Ga", 0.0, 0.5, 0.2323], ["Ga", 0.1667, 0.8333, 0.2323], ["Ga", 0.0, 0.0, 0.2323], ["Ga", 0.1667, 0.3333, 0.2323], ["Ga", 0.3333, 0.6667, 0.2323], ["Ga", 0.3333, 0.1667, 0.2323], ["Ga", 0.5, 0.5, 0.2323], ["Ga", 0.6667, 0.8333, 0.2323], ["Ga", 0.5, 0.0, 0.2323], ["Ga", 0.6667, 0.3333, 0.2323], ["Ga", 0.8333, 0.6667, 0.2323], ["Ga", 0.8333, 0.1667, 0.2323], ["N", 0.1667, 0.6667, 0.2466], ["N", 0.3333, 1.0, 0.2466], ["N", 0.1667, 0.1667, 0.2466], ["N", 0.3333, 0.5, 0.2466], ["N", 0.5, 0.8333, 0.2466], ["N", 0.5, 0.3333, 0.2466], ["N", 0.6667, 0.6667, 0.2466], ["N", 0.8333, 1.0, 0.2466], ["N", 0.6667, 0.1667, 0.2466], ["N", 0.8333, 0.5, 0.2466], ["N", 0.0, 0.8333, 0.2466], ["N", 1.0, 0.3333, 0.2466], ["H", 0.3333, 1.0, 0.2694], ["H", 0.1667, 0.1667, 0.2694], ["H", 0.3333, 0.5, 0.2694], ["H", 0.5, 0.8333, 0.2694], ["H", 0.6667, 0.6667, 0.2694], ["H", 0.6667, 0.1667, 0.2694], ["H", 0.8333, 0.5, 0.2694], ["H", 0.0, 0.8333, 0.2694], ["H", 1.0, 0.3333, 0.2694], ["O", 0.6569, 0.3423, 0.9589], ["O", 0.5744, 0.9117, 0.911], ["O", 0.9114, 0.6961, 0.8996], ["Hf", 0.0204, 0.715, 0.8152], ["Y", 0.6328, 0.0828, 0.7546], ["Y", 0.0351, 0.6845, 0.6962], ["O", 0.6331, 0.4814, 0.7192], ["O", 0.0254, 0.5778, 0.8474], ["Hf", 0.4028, 0.8977, 0.9343], ["Hf", 0.9194, 0.8527, 0.8707], ["Y", 0.8011, 0.9884, 0.6992], ["O", 0.8057, 0.0952, 0.7835], ["O", 0.1389, 0.331, 0.9553], ["O", 0.3797, 0.6111, 0.8895], ["O", 0.4959, 0.4923, 0.6703], ["O", 0.4146, 0.9192, 0.7725], ["O", 0.1032, 0.8809, 0.8464], ["O", 0.3455, 0.6616, 0.6701], ["O", 0.1211, 0.5198, 0.9131], ["Y", 0.3281, 0.3701, 0.77], ["Hf", 0.3492, 0.4292, 0.862], ["O", 0.2215, 0.7054, 0.7242], ["O", 0.2061, 0.8443, 0.6684], ["Hf", 0.5044, 0.2631, 0.8132], ["Hf", 0.3757, 0.7522, 0.7987], ["Hf", 0.6832, 0.6401, 0.6902], ["O", 0.8032, 0.1429, 0.6667], ["O", 0.5029, 0.5085, 0.9557], ["O", 0.8414, 0.1796, 0.7265], ["O", 0.6845, 0.8263, 0.9603], ["O", 0.3518, 0.7057, 0.9571], ["O", 0.7331, 0.0625, 0.852], ["Y", 0.9342, 0.2257, 0.8647], ["Y", 0.2901, 0.4595, 0.6945], ["Hf", 0.5007, 0.28, 0.7017], ["O", 0.3365, 0.3096, 0.8273], ["O", 0.0906, 0.8721, 0.7289], ["O", 0.1223, 0.2138, 0.7862], ["Y", 0.165, 0.0818, 0.6997], ["Hf", 0.7622, 0.9841, 0.9328], ["O", 0.5295, 0.0183, 0.9633], ["O", 0.9851, 0.0212, 0.9575], ["O", 0.2123, 0.8537, 0.9583], ["O", 0.9842, 0.0448, 0.7365], ["O", 0.3653, 0.0584, 0.7206], ["Y", 0.3854, 0.8495, 0.6965], ["O", 0.9738, 0.0505, 0.8437], ["O", 0.1232, 0.0145, 0.8966], ["O", 0.8575, 0.3396, 0.8952], ["Y", 0.7379, 0.4353, 0.7592], ["O", 0.9803, 0.4877, 0.9615], ["O", 0.7368, 0.8112, 0.85], ["O", 0.5479, 0.4364, 0.7839], ["O", 0.6282, 0.4782, 0.9013], ["Y", 0.7975, 0.4915, 0.873], ["O", 0.8087, 0.8395, 0.7906], ["Hf", 0.7809, 0.9725, 0.8182], ["O", 0.6715, 0.8009, 0.6688], ["O", 0.8707, 0.6398, 0.7825], ["O", 0.3036, 0.3259, 0.9042], ["Y", 0.719, 0.6598, 0.9319], ["Y", 0.3239, 0.5188, 0.9339], ["O", 0.877, 0.679, 0.9611], ["O", 0.3332, 0.7538, 0.8427], ["Hf", 0.1367, 0.1515, 0.9302], ["O", 0.2967, 0.1806, 0.9577], ["O", 0.9873, 0.9893, 0.6705], ["O", 0.7788, 0.7753, 0.7234], ["Y", 0.4961, 0.2963, 0.9293], ["Y", 0.167, 0.0895, 0.8183], ["O", 0.3383, 0.3051, 0.7212], ["O", 0.6408, 0.415, 0.8385], ["O", 0.6481, 0.317, 0.6683], ["O", 0.5734, 0.8461, 0.8111], ["Hf", 0.1177, 0.5462, 0.7555], ["O", 0.2378, 0.7933, 0.8969], ["O", 0.1651, 0.6998, 0.7883], ["O", 0.9392, 0.5123, 0.7295], ["O", 0.8561, 0.6783, 0.8424], ["O", 0.8262, 0.1657, 0.9587], ["O", 0.6429, 0.2538, 0.7258], ["O", 0.8427, 0.6537, 0.6683], ["Hf", 0.9559, 0.3384, 0.9332], ["O", 0.3481, 0.171, 0.6686], ["O", 0.5864, 0.935, 0.7168], ["O", 0.485, 0.5935, 0.8395], ["Hf", 0.19, 0.605, 0.8714], ["O", 0.3342, 0.1436, 0.7802], ["Y", 0.5461, 0.8066, 0.8646], ["Hf", 0.9799, 0.2229, 0.7601], ["Hf", 0.2679, 0.9619, 0.7589], ["O", 0.4106, 0.0687, 0.9103], ["O", 0.8064, 0.8673, 0.9061], ["Hf", 0.2699, 0.9784, 0.8779], ["O", 0.1559, 0.2976, 0.6685], ["O", 0.9972, 0.4994, 0.6685], ["O", 0.3211, 0.5783, 0.776], ["O", 0.9669, 0.1703, 0.9099], ["O", 0.3723, 0.0985, 0.843], ["O", 0.1505, 0.3952, 0.7358], ["O", 0.0924, 0.9033, 0.7873], ["Hf", 0.9248, 0.8551, 0.7555], ["Y", 0.6711, 0.6258, 0.8152], ["O", 0.1627, 0.4136, 0.8564], ["Y", 0.0478, 0.6814, 0.9342], ["Y", 0.8284, 0.3206, 0.6941], ["O", 0.6361, 0.2411, 0.7874], ["O", 0.9709, 0.3862, 0.7781]]}, "definitions": "The barrier for holes is the channel's valence edge less the insulator's, and that for electrons is the insulator's conduction edge less the channel's. By our own rule, the glass's valence edge passes over one filled level for every 20 anions, which in oxides usually puts it 0.2 to 0.7 eV under the highest, and with nitrogen can put it further. Its conduction edge passes over up to as many empty levels that are spread over fewer than ten atoms.", "run_times": ["r²SCAN and HSE06 on the channel's crystal (4 atoms): 11 s on 16 vCPUs (Intel Xeon).", "melt, quench and vibrations of the glass with PET-MAD, 6 runs (99 atoms): 831 to 927 s each on 4 vCPUs (Intel Xeon).", "r²SCAN relaxation of the glass in the DFT code, 6 runs (99 atoms): 112 to 301 s each on 16 vCPUs (AMD EPYC, Intel Xeon).", "levels of the glass in the DFT code, once with HSE06 and twice with dielectric-dependent PBE0, 6 runs (99 atoms): 342 to 863 s each on 16 vCPUs (AMD EPYC, Intel Xeon).", "melt and quench of the insulator on the channel with PET-MAD, 10 runs (276 atoms): 702 to 2,111 s each on 16 vCPUs (AMD EPYC, Intel Xeon).", "r²SCAN relaxation of the stack in the DFT code, 10 runs (366 atoms): 474 to 1,576 s each on 16 vCPUs (AMD EPYC, Intel Xeon)."]}